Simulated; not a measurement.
{"formula": "RbMgHF2", "space_group": "P4/mmm", "property": "electric field gradients and quadrupole couplings", "method": {"name": "r²SCAN", "program": "dft", "known_error": "In our tests on 74 crystals, 83 quadrupole couplings of various elements lay typically 10% from the measured ones, and within 25% four times in five, though small ones can be far off."}, "notes": ["The gradients are for atoms at rest. Vzz is the tensor's principal value of largest size. A coupling is the size of eQVzz/h, for the isotope's tabulated quadrupole moment Q (Stone, IAEA, INDC(NDS)-0833, 2021).", "Our tests had no ²H.", "The remaining notes are on the crystal's structure and ground state.", "The gap in r²SCAN is typically 20 to 30% too narrow, by our tests."], "values": {"sites": {"Rb": {"Vzz_1e21_V_per_m2": -0.48, "asymmetry": 0.0, "isotope": "87Rb", "quadrupole_coupling_size_MHz": 1.54, "highest_NQR_line_MHz": 0.772}, "Mg": {"Vzz_1e21_V_per_m2": 0.23, "asymmetry": 0.0, "Vzz_axis": "along c (towards a neighbouring H)", "isotope": "25Mg", "quadrupole_coupling_size_MHz": 1.11, "highest_NQR_line_MHz": 0.333}, "H": {"Vzz_1e21_V_per_m2": 0.46, "asymmetry": 0.0, "isotope": "2H", "quadrupole_coupling_size_MHz": 0.032, "highest_NQR_line_MHz": 0.024}, "F": {"Vzz_1e21_V_per_m2": 5.49, "asymmetry": 0.1}}}, "structure": {"cell": {"a": 4.076, "c": 4.068}, "sites": [["Rb", "1a", 0, 0, 0], ["Mg", "1d", 0.5, 0.5, 0.5], ["H", "1c", 0.5, 0.5, 0], ["F", "2e", 0, 0.5, 0.5]], "relaxed_in": "r²SCAN", "starting_structure": "a calculated one from the Alexandria database"}, "ground_state": {"method": "r²SCAN", "program": "dft", "energy_above_hull_meV_per_atom": 20, "magnetic_order": "none"}, "run_times": {"this_property": ["r²SCAN single point with electric field gradients (5 atoms, 588 k-points): 4 s on 4 vCPUs (Intel Xeon)."]}}